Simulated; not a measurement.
{"formula": "BaC6", "space_group": "P6_3/mmc", "property": "optical response and colour of a metal", "method": {"name": "r²SCAN", "program": "dft", "known_error": "In our tests on 21 metals, its reflectance near 633 nm missed the measured one by 4 percentage points in the median, but by 19 to 28 in copper, TiN and AuAl₂, and in an earlier test by 38 in VN."}, "notes": ["The spectrum is that of independent particles, without local fields or spin–orbit coupling. The free electrons' damping isn't calculated, but taken as 0.1 eV. The transitions between bands are smeared by 0.1 eV, and their lifetimes, which would smooth peaks and dips, are left out.", "A reflectance is a flat surface's at normal incidence, and the colour is that of its mirror reflection in daylight. They and ε are means over polarisations. The film is free-standing and has that mean ε, and the sunlight is AM1.5G. The sphere is far smaller than the wavelength, and a value for a range is a mean over photon energy.", "The lowest plasmon is taken as the first energy at which ε₁ rises through zero with an ε₂ under 2, or under 5 if that zero is sharp. The strongest peak of energy loss can lie far higher."], "structure": {"cell": {"a": 4.316, "c": 10.603}, "sites": [["Ba", "2c", "1/3", "2/3", 0.25], ["C", "12i", 0.3335, 0, 0]], "relaxed_in": "r²SCAN", "starting_structure": "a calculated one from the Materials Project"}, "values": {"unscreened_plasma_energy_of_free_electrons_eV": 5.84, "least_unscreened_plasma_energy_over_polarisations_eV": 3.17, "polarisation_of_plasmon_and_onset": "across c", "lowest_plasmon_eV": 3.91, "interband_onset_eV": null, "width_of_clear_window_above_plasmon_eV": 0.0, "reflectance_percent": {"450 nm": 44, "550 nm": 55, "633 nm": 61, "650 nm": 61}, "permittivity_at_633_nm": {"ε1": -5.6, "ε2": 1.9}, "interband_ε2": {"0.5 eV": 28, "0.75 eV": 8.5, "1 eV": 4.1, "1.25 eV": 2.2, "1.5 eV": 1.2, "2 eV": 1.6, "3 eV": 2.0, "5 eV": 1.9}, "plasmonic_quality_−ε1/ε2_at_633_nm": 2.9, "colour_CIELAB": {"L*": 79, "a*": 1, "b*": 11, "C*": 11}, "sunlight_absorbed_by_an_opaque_piece_percent": 30, "daylight_through_a_10_nm_film_percent": 73, "width_of_hyperbolic_range_eV": 0.56, "absorption_of_a_small_sphere_in_water_um2_per_um3": {"400 to 700 nm": 54, "700 to 1350 nm": 12}, "mean_interband_ε2_from_800_to_2500_nm": 6.6}, "ground_state": {"method": "r²SCAN", "program": "dft", "energy_above_hull_meV_per_atom": 0, "magnetic_order": "none"}, "notes_on_the_results": {"notes": ["The free electrons' plasma energy is 5.84 eV (6.8 across c and 3.2 along c). The plasmon is given for light polarised across c, where the crystal conducts best. With the transitions between bands, the lowest plasmon lies at 3.91 eV, where that polarisation's ε₁ rises through zero and ε₂, with the free electrons' part, is 1.3. By axis, the lowest plasmons are: 3.91 eV across c and 1.78 eV along c.", "Up to 8 eV, the mean ε₂ of the transitions between bands has local peaks of 2.4 at 2.6 eV and 2.4 at 5.7 eV. For light polarised across c, the ε₂ of the transitions between bands is already over 1 at 0.3 eV, the lowest energy that is looked at, so no onset is given. It is over 1 at the plasmon, so no clear window, in which it would stay under 1, opens there.", "At 633 nm, by axis, ε is −9.1 + 2.2i across c and 1.4 + 1.5i along c. Depending on the polarisation, it reflects 87% across c and 7% along c, a contrast of 80 points.", "Between 0.5 and 5 eV, a small sphere of it in water absorbs with its most prominent peak at 3.05 eV, where its cross-section for each volume is 98 μm² per μm³ and ε is −2.7 + 2.0i for the polarisation that absorbs most. The sphere's plasmon needs ε₁ near −3.5 and a small ε₂.", "From 2.80 eV to 3.36 eV the crystal is hyperbolic: ε₁ is negative for one polarisation and positive for another, and in both larger in size than ε₂. The loss matters least at 3.08 eV, where ε is −2.6 + 1.9i across c and 2.7 + 2.1i along c. Its lower end is set by the positive ε₁, and just beyond it ε is 2.2 + 2.2i along c. Its upper end is set by the negative ε₁, and just beyond it ε is −1.5 + 1.5i across c."]}, "run_times": {"this_property": ["r²SCAN single point with independent-particle optics (14 atoms, 400 k-points, 65 empty bands): 14 min on 4 vCPUs (AMD EPYC)."]}}